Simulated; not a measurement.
{"formula": "Rb2SrZn3F12", "space_group": "R-3m", "property": "relaxed structure and formation energy", "method": {"name": "r²SCAN", "program": "dft", "known_error": "On oxides and halides in our tests, it missed measured formation enthalpies by 0.07 eV per atom and volumes by 1% on average. Its competing phases and elements may have used any of our builds. Put on one zero, their energies agreed within 0.13 meV per atom in nine of ten, but about one magnetic run in fifty ended in another state."}, "notes": ["A learned potential took the relaxation's first steps, and DFT finished it. No distortion of lower symmetry was looked for, except any that an order of spins or orbitals brings, so the crystal may be unstable against one.", "The hull is built from a list of measured and predicted phases of these elements, in the same method. Most of those were relaxed by a learned potential and then loosely by DFT, which in a few left the potential's cell as it was.", "The states at the Fermi level are averaged over about 0.1 eV.", "A label such as F1 counts that element's sites, in the structure's order.", "The formation energy is relative to bcc Rb, fcc Sr (ferromagnetic in r²SCAN, unlike the real metal; the moments lower that metal by about 8 meV per Sr atom), hcp Zn and F₂ molecules.", "Our list of phases has no other structure of this formula, so none was compared.", "Without a U, r²SCAN can turn an insulating oxide or halide with moments into a metal.", "r²SCAN can give a metal moments that are too large, or that the real one lacks, and can choose the wrong order."], "caution": "Some of these results are doubtful; see the notes after them.", "structure": {"cell": {"a": 7.513, "c": 16.692}, "sites": [["Rb", "6c", 0, 0, 0.3917], ["Sr", "3a", 0, 0, 0], ["Zn", "9d", 0.5, 0, 0.5], ["F", "18h", 0.1258, 0.8742, 0.1491], ["F", "18h", 0.1528, 0.8472, 0.7211]], "relaxed_in": "r²SCAN", "before_relaxation": {"source": "a calculated one from the Alexandria database", "space_group": "R-3m", "cell": {"a": 7.655, "c": 17.218}, "sites": [["Rb", "6c", 0, 0, 0.3878], ["Sr", "3a", 0, 0, 0], ["Zn", "9d", 0.5, 0, 0.5], ["F", "18h", 0.1267, 0.8733, 0.1511], ["F", "18h", 0.1561, 0.8439, 0.7211]]}}, "values": {"formation_energy_eV_per_atom": -2.704, "energy_above_hull_meV_per_atom": 19, "cohesive_energy_eV_per_atom": 3.72, "band_gap_eV": 0.0, "states_at_fermi_level_per_eV_per_atom": 0.23, "unenhanced_sommerfeld_coefficient_mJ_per_K2_per_mol_of_atoms": 0.54, "density_g_per_cm3": 4.17, "volume_Å3_per_atom": 15.11, "magnetic_order": "ferromagnetic", "kind_of_order_is_decided_in_this_method": false, "net_moment_μB_per_formula_unit": 2.0, "dimensions_of_bonding": 3, "is_polar": false, "nearest_neighbours_Å": {"Zn–F": 1.88, "Sr–F": 2.52, "Rb–F": 2.74}, "neighbours": {"Rb": "9 F (3 at 2.74, 3 at 3.10 and 3 at 3.42 Å) [6 more F at 3.76 Å]", "Sr": "12 F (6 at 2.52 and 6 at 2.98 Å) [distorted SrF₁₂ icosahedron]", "Zn": "6 F (2 at 1.88 and 4 at 1.98 Å) [ZnF₆ octahedron, angles 85 to 95°]", "F1": "2 Zn at 1.98 Å (143° apart), 1 Sr at 2.98 Å and 2 Rb at 3.10 and 3.42 Å", "F2": "1 Zn at 1.88 Å, 1 Sr at 2.52 Å and 1 Rb at 2.74 Å"}, "shortest_distances_of_other_pairs_Å": {"Sr–Zn": 3.53, "Rb–Rb": 3.62, "Zn–Zn": 3.76}, "lowest_mixture_of_other_formulas": [{"formula": "RbZn2F6", "space_group": "Pnma", "share_of_atoms": 0.667, "formation_energy_eV_per_atom": -2.456, "structure_is_by_analogy": true}, {"formula": "SrF2", "space_group": "Fm-3m", "share_of_atoms": 0.167, "formation_energy_eV_per_atom": -4.24, "structure_is_from": "the Materials Project"}, {"formula": "Rb2ZnF5", "space_group": "P4/mmm", "share_of_atoms": 0.148, "formation_energy_eV_per_atom": -2.545, "structure_is_from": "Alexandria"}, {"formula": "F2", "space_group": "C2/c", "share_of_atoms": 0.018, "formation_energy_eV_per_atom": -0.048, "structure_is_from": "the Materials Project"}], "energy_above_that_mixture_meV_per_atom": 19}, "notes_on_the_results": {"notes": ["Through its 12 F, Sr shares faces with 6 Zn. Through its 6 F, Zn shares faces with 2 Sr, and corners with 4 Zn (Zn–F–Zn 143°). That count leaves out Rb.", "The magnetic order is undecided, since the lowest states are too close to rank with confidence.", "Its Fermi level lies about 0.3 eV below a gap of about 5.9 eV, with 2 holes between them for every 18 atoms."]}, "run_times": {"relaxation_and_ground_state": ["The learned potential PET-MAD, first guess at the structure, which DFT may not use (18 atoms): 12 s on 4 vCPUs (AMD EPYC).", "r²SCAN single point, 3 runs (18 atoms): from 14 s (98 k-points, light settings) to 24 s (98 k-points, spin-polarised, light settings) on 4 vCPUs (Intel Xeon), summing to 58 s.", "r²SCAN single point, 12 runs (spin-polarised): from 9 s (36 atoms, 49 k-points, light settings) to 39 s (36 atoms, 200 k-points) on 16 vCPUs, summing to 5.2 min.", "r²SCAN relaxation (18 atoms, 175 k-points, spin-polarised, 6 steps): 20 s on 16 vCPUs (Intel Xeon).", "r²SCAN single point with band energies, 2 runs (18 atoms, 400 k-points, spin-polarised): 22 s (bands at 13 k-points) and 44 s (bands at 88 k-points) on 16 vCPUs (Intel Xeon).", "Together these used 1.8 vCPU-hours."]}}